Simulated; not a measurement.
{"formula": "V4CuAuC2", "space_group": "P-6m2", "property": "optical response and colour of a metal", "method": {"name": "r²SCAN", "program": "dft", "known_error": "In our tests on 21 metals, its reflectance near 633 nm missed the measured one by 4 percentage points in the median, but by 19 to 28 in copper, TiN and AuAl₂, and in an earlier test by 38 in VN."}, "notes": ["The spectrum is that of independent particles, without local fields or spin–orbit coupling. The free electrons' damping isn't calculated, but taken as 0.1 eV. The transitions between bands are smeared by 0.1 eV, and their lifetimes, which would smooth peaks and dips, are left out.", "A reflectance is a flat surface's at normal incidence, and the colour is that of its mirror reflection in daylight. They and ε are means over polarisations. The film is free-standing and has that mean ε, and the sunlight is AM1.5G. The sphere is far smaller than the wavelength, and a value for a range is a mean over photon energy.", "The lowest plasmon is taken as the first energy at which ε₁ rises through zero with an ε₂ under 2, or under 5 if that zero is sharp. The strongest peak of energy loss can lie far higher. Over 8 eV ε₁ often grazes zero, so the plasmon can be many eV wide, and another zero could have counted. Its energy hasn't been tested against measurement."], "structure": {"cell": {"a": 2.902, "c": 12.998}, "sites": [["V", "2g", 0, 0, 0.3262], ["V", "2h", "1/3", "2/3", 0.1589], ["Cu", "1a", 0, 0, 0], ["Au", "1d", "1/3", "2/3", 0.5], ["C", "2i", "2/3", "1/3", 0.2426]], "relaxed_in": "r²SCAN", "starting_structure": "a calculated one from the Open Quantum Materials Database"}, "values": {"unscreened_plasma_energy_of_free_electrons_eV": 4.0, "least_unscreened_plasma_energy_over_polarisations_eV": 3.81, "polarisation_of_plasmon_and_onset": "along c", "lowest_plasmon_eV": 12.39, "interband_onset_eV": null, "reflectance_percent": {"450 nm": 52, "550 nm": 58, "633 nm": 61, "650 nm": 61}, "permittivity_at_633_nm": {"ε1": -1.7, "ε2": 30}, "interband_ε2": {"0.5 eV": 51, "0.75 eV": 39, "1 eV": 49, "1.25 eV": 34, "1.5 eV": 28, "2 eV": 28, "3 eV": 14, "5 eV": 10}, "plasmonic_quality_−ε1/ε2_at_633_nm": 0.06, "colour_CIELAB": {"L*": 81, "a*": 0, "b*": 6, "C*": 6}, "sunlight_absorbed_by_an_opaque_piece_percent": 40, "daylight_through_a_10_nm_film_percent": 18, "width_of_hyperbolic_range_eV": 0.0, "absorption_of_a_small_sphere_in_water_um2_per_um3": {"400 to 700 nm": 14, "700 to 1350 nm": 4.3}, "mean_interband_ε2_from_800_to_2500_nm": 39}, "ground_state": {"method": "r²SCAN", "program": "dft", "energy_above_hull_meV_per_atom": 95, "magnetic_order": "none"}, "notes_on_the_results": {"notes": ["The free electrons' plasma energy is 4.00 eV (3.8 across c and 4.4 along c). The plasmon is given for light polarised along c, where the crystal conducts best. That polarisation's ε₁ first rises through zero at 0.79 eV, but with an ε₂ of 33 that is too damped to count as a plasmon. The lowest zero that is sharp, or has little loss, is the plasmon at 12.39 eV.", "Up to 8 eV, the mean ε₂ of the transitions between bands has local peaks of 51 at 1.0 eV and 12 at 4.4 eV. For light polarised along c, the ε₂ of the transitions between bands is already over 1 at 0.3 eV, the lowest energy that is looked at, so no onset is given. A clear window, in which it stays under 1 just above the plasmon, is looked for only where the plasmon lies under 5 eV.", "At 633 nm, depending on the polarisation, it reflects 62% across c and 59% along c, a contrast of 2 points by the unrounded values.", "The absorption of a small sphere of it in water has no strong, clear peak between 0.5 and 5 eV, but rises to 49 μm² per μm³ by 5 eV. The sphere's plasmon needs ε₁ near −3.5 and a small ε₂.", "From 2.58 eV to 3.92 eV, ε₁ is negative for one polarisation and positive for another, and that is the widest of several such stretches. But to count as hyperbolic it has to be larger in size than ε₂ in both, and no such range is 0.05 eV wide. Within that stretch it comes nearest at 3.16 eV, where ε is −4.7 + 14i across c and 2.7 + 11i along c."]}, "run_times": {"this_property": ["r²SCAN single point with independent-particle optics (8 atoms, 900 k-points, 104 bands, k·p interpolation between the k-points): 2.6 min on 4 vCPUs (Intel Xeon)."]}}